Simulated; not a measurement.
{"property": "adsorption energy", "adsorbate": "WCl5", "adsorbate_name": "tungsten pentachloride", "adsorbate_formula": "Cl5W", "surface": "bare NiSi(010), in the setting Pnma, whose b is the shortest axis", "series": ["Adsorption of compounds of W on bare NiSi(010), in the setting Pnma, whose b is the shortest axis, changing the ligands", "Adsorption of the compounds MCl5 on bare NiSi(010), in the setting Pnma, whose b is the shortest axis, changing the central atom M", "Adsorption of WCl5 on bare silicides and aluminides, changing the compound"], "definition": "The energy of the slab with one adsorbate, less those of the relaxed clean slab and the free adsorbate, so that a negative one means binding. It has no zero-point, thermal or spin–orbit term.", "method": "Plane-wave PAW DFT, with a dipole correction and Gaussian smearing of 0.2 eV, extrapolated to none. r²SCAN+rVV10 relaxed the slabs at a cutoff of 570 eV with a shifted 2×2 mesh, and their energies are single points with a shifted 3×3 mesh. rev-vdW-DF2 and vdW-DF2 each relaxed the lowest structure and its references again, with no search of its own (so a looser form may be lower in it) and with the slab scaled to its own lattice, at 510 eV (570 for vdW-DF2). The free adsorbate is in a box, at Γ with 0.01 eV of smearing. The DFT code's cutoffs are the middle of a smooth edge, and its single points have its search for lower electronic states. Its runs with the adsorbate are spin-polarised, with a free moment.", "slab": "The slab was cut from the bulk crystal, with 5 atomic layers. The lowest 2 are held at the bulk's places. Its cell has 40 Ni and 40 Si, and one adsorbate on one side, which is 0.89 per nm².", "search": "The learned potential PET-MAD with D3 and another learned potential proposed poses from 208 starts and 48 further moves. DFT took a few steps in 12 trials, and went on to relax 5. The search was for the whole molecule, and didn't look for its reactions, whose products may lie much lower. Starts were put in contact, so a barrier may lie between the gas and a structure here.", "known_errors": "This sort of face wasn't checked against measurements. On others r²SCAN+rVV10 mostly bound small adsorbates too strongly, with mean errors of 23% for atoms, radicals and CO on bare metals, 31% for other molecules there and 41% on bare conducting compounds. Against the RPA on its own structures, on Cu, Ru, Mo and TiN, r²SCAN+rVV10 bound molecules more strongly by 0.42 eV on average (44%, in 38 cases), and atoms and radicals by 0.45 eV (12%, in 17). rev-vdW-DF2 did so by 21% and 13%. In 70 random cases, two searches that were at least as thorough as this one differed by over 0.05 eV in five (by up to 1.2 eV, or about 50%), and in a sixth only one of them found a minimum with the molecule whole. So a lower structure is missed in a few per cent or more. In 25 cases, 1.3 to 2 times the area moved the energy by 0.02 eV on average (1%), and 0.19 at most. On ten metallic faces two more held layers moved CO's and O's energies by 0.06 eV on average (2%), and by 0.13 at most.", "notes": ["This five-layer slab takes a (1×2) distortion of up to 0.5 Å, which is calculated and not a measured one, and an adsorbate can change it.", "The energies here count from a higher, metastable form."], "doubts": ["Some of these results are doubtful; see the notes after them."], "adsorption_energy_eV": {"r²SCAN+rVV10": -3.72, "rev-vdW-DF2": -3.13, "vdW-DF2": null}, "why_null": {"vdW-DF2": "It didn't keep this form in that functional. It is split into Cl4W (bonded to the surface's Ni and Si) and Cl (bonded to the surface's Si). Within the adsorbate 1 W–Cl bond opened."}, "agreement": "The 2 functionals agree on the sign. They span 0.59 eV, or 16% of r²SCAN+rVV10's value.", "lower_product_from_another_start": {"about": "So in r²SCAN+rVV10 the whole adsorbate is at best metastable. The barrier to this wasn't calculated and may be high, and other products may lie lower.", "binding": "It is split into Cl4W (bonded to the surface's Ni and Si) and Cl (bonded to the surface's Si). Within the adsorbate 1 W–Cl bond opened.", "energy_from_the_same_zero_eV": {"r²SCAN+rVV10": -3.94, "rev-vdW-DF2": -3.36, "vdW-DF2": null}, "why_null": {"vdW-DF2": "It didn't keep this form in that functional. It is split into Cl3W (bonded to the surface's Ni and Si) and 2 × Cl (bonded to the surface's Si). Within the adsorbate 2 W–Cl bonds opened."}}, "log10_of_the_desorption_rate_per_s": {"about": "Only an estimate, which takes the binding energy for the barrier. Its prefactor of 1e16 per second is assumed, and could be off by two or three powers of ten. Each 0.1 eV of error in the energy is about another, and r²SCAN+rVV10 mostly binds too strongly, so the true rate is probably higher, and may lie outside the range. A reaction may come first.", "150 °C": {"r²SCAN+rVV10": -28, "range_over_the_functionals": [-28, -21]}, "300 °C": {"r²SCAN+rVV10": -17, "range_over_the_functionals": [-17, -12]}}, "in_r²SCAN+rVV10": {"geometry": {"about": "A bond here is a distance within 0.4 Å of the sum of two covalent radii, or 0.3 Å with H.", "binding": "Its W is bonded to 2 Ni and 2 Si of the surface; 2 of its Cl are each bonded to 1 Ni of the surface; 2 of its Cl are each bonded to 1 Si of the surface.", "bonds_to_the_surface": {"adsorbate W (which had bonds to 5 Cl) to surface Si": {"ang": [2.53, 2.79], "bond_index_ICOBI": [0.72, 0.28]}, "adsorbate Cl (which had bonds to 1 W) to surface Ni": {"ang": [2.26, 2.37], "bond_index_ICOBI": [0.23, 0.2]}, "adsorbate Cl (which had bonds to 1 W) to surface Si": {"ang": [2.22, 2.22], "bond_index_ICOBI": [0.63, 0.59]}, "adsorbate W (which had bonds to 5 Cl) to surface Ni": {"ang": [3.08, 3.2], "bond_index_ICOBI": [0.12, 0.1]}}, "height_of_its_lowest_W_over_the_outermost_Ni_and_Si_ang": 1.91, "its_most_changed_bonds_free_and_adsorbed_ang": {"W–Cl": [[2.234, 2.622], [2.31, 2.614], [2.225, 2.486], [2.309, 2.409]]}, "largest_move_in_the_slab_but_for_H_ang": {"Ni": 0.21}, "shortest_distance_to_its_periodic_images_ang": 5.16}, "parts_of_the_energy_eV": {"straining_the_slab": 0.4, "straining_the_adsorbate": 3.63, "between_its_periodic_images_without_the_slab": -0.01, "joining_the_two_in_those_shapes": -7.74}, "rVV10's_term_within_the_whole_eV": -0.78, "bader_charges_e": {"net_on_the_adsorbate's_atoms": -1.51, "at_its_closest_bonds_before_and_after": {"surface Si": [0.27, 0.32], "adsorbate Cl (which had bonds to 1 W)": [-0.49, -0.53], "adsorbate W (which had bonds to 5 Cl)": [2.25, 1.46], "surface Ni": [-0.53, -0.24]}}, "dipole_of_the_free_adsorbate_debye": 0.58, "work_function_clean_and_covered_eV": [4.81, 5.43], "d_band_centre_of_the_clean_site_from_the_fermi_level_eV": {"Ni": -1.97}, "moments_muB": {"free_adsorbate": 1.0, "clean_slab": 0.0, "slab_with_the_adsorbate": 1.97, "of_which_on_the_adsorbate_by_hirshfeld": 1.73}, "vibrations": {"about": "Harmonic and unscaled. The slab is fixed but for atoms bonded to the adsorbate (unless 6.5 or more times as heavy as their partner), so some modes are partly the slab's. The zero-point change is with all of it fixed. The adsorbed list has only modes with over 12% of their kinetic energy on the adsorbate, so it may lack the Si–W, Si–Cl and Ni–W stretching against the surface, in which mostly the slab's lighter atom moves. Modes against the surface are rough, and those under 100 cm⁻¹ aren't listed.", "free_per_cm": [420, 410, 390, 362, 335, 188, 169, 166, 143, 108], "adsorbed_per_cm": [384, 377, 358, 297, 276, 272, 265, 239, 231, 205, 191, 189, 186, 183, 178, 175, 169, 159, 157, 146, 142, 138, 127, 110], "change_of_zero_point_energy_on_adsorption_eV": 0.02}, "structure": {"about": "In Å, from the slab's nearest atom, with z along the outward normal.", "cell_ang": [[10.179, 0.0, 0.0], [0.0, 11.095, 0.0], [0.0, 0.0, 28.0]], "adsorbate": ["W 3.31 1.06 1.85", "Cl 4.46 3.41 1.93", "Cl 5.73 0.54 2.06", "Cl 2.97 -1.27 2.37", "Cl 3.06 1.55 4.09", "Cl 0.70 0.87 1.92"], "nearest_atoms_of_the_slab": ["Si 0.00 0.00 0.00", "Si 5.10 -0.05 0.02", "Ni 3.34 -1.51 0.15", "Ni 5.78 4.09 0.08", "Si 2.45 2.59 0.03", "Ni 3.32 4.91 -0.09", "Ni 3.47 1.02 -1.35", "Si 4.35 3.26 -1.50", "Ni 0.80 -2.26 -0.18", "Ni 0.92 1.58 -1.52", "Si 2.57 -3.76 -0.12", "Si 7.54 2.72 -0.13", "Ni 5.95 -2.26 -0.21", "Si 5.15 6.39 -0.12", "Ni 5.99 1.60 -1.49", "Ni 0.80 4.13 -0.04", "Si 1.89 -0.65 -1.44"]}}, "as_the_other_functionals_relaxed_it": {"rev-vdW-DF2": {"lattice_longer_by_percent": 0.9, "binding": "Its W is bonded to 2 Ni and 2 Si of the surface; 2 of its Cl are each bonded to 1 Ni of the surface; 2 of its Cl are each bonded to 1 Si of the surface. Within the slab 3 Ni–Si bonds formed.", "bond_from_its_W_to_Si_ang": 2.53, "clean_slab's_largest_move_from_r²SCAN+rVV10's_scaled_one_ang": 0.5}}, "orbital_levels_from_the_vacuum_eV": {"about": "An empty level within 1.2 eV of the vacuum is left out.", "r²SCAN+rVV10": {"free_adsorbate": {"highest_filled": -5.87, "lowest_empty": -5.34}}}, "notes_on_the_results": {"doubts": ["In rev-vdW-DF2 an atom of the slab far from the adsorbate moved by 0.5 Å, so that value may depend on the size of the cell, and compare two forms of the slab."]}, "runs_below": "They are those on the slab with its adsorbate, and any that ran out of memory. The references' had like inputs, and are left out with their warnings. The first steps were stopped after six on purpose, which the DFT code can call a failure.", "run_times": ["relaxations with a learned potential, and not DFT (86 atoms): 28 s on one shared H100.", "search for poses with the learned potential PET-MAD-S 1.6.0 and D3 (86 atoms): 983 s on 16 vCPUs (Intel Xeon).", "r²SCAN+rVV10 first steps from several poses in the DFT code, 4 runs (86 atoms): 774 to 2,851 s each on 8 vCPUs (AMD EPYC, Intel Xeon).", "r²SCAN+rVV10 relaxation, 3 runs (86 atoms): 394 to 596 s each on 8 vCPUs (AMD EPYC, Intel Xeon).", "run in the DFT code that needed more memory, 3 runs: 95 to 2,359 s each on 8 vCPUs (AMD EPYC, Intel Xeon).", "r²SCAN+rVV10 forces at displaced structures, for vibrations, in the DFT code (86 atoms): 5,049 s on 16 vCPUs (AMD EPYC).", "r²SCAN+rVV10 single point, 2 runs (86 atoms): 334 to 1,273 s each on 16 vCPUs (AMD EPYC, Intel Xeon).", "rev-vdW-DF2 relaxation, 2 runs (86 atoms): 321 to 2,195 s each on 8 vCPUs (AMD EPYC, Intel Xeon).", "rev-vdW-DF2 single point (86 atoms): 180 s on 8 vCPUs (Intel Xeon).", "vdW-DF2 relaxation, 2 runs (86 atoms): 381 to 628 s each on 16 vCPUs (AMD EPYC, Intel Xeon).", "vdW-DF2 single point (86 atoms): 320 s on 16 vCPUs (AMD EPYC).", "rev-vdW-DF2 single point (86 atoms): 267 s on 16 vCPUs (AMD EPYC).", "vdW-DF2 single point (86 atoms): 385 s on 8 vCPUs (Intel Xeon)."]}